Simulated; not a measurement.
{"material": "amorphous Sn₁O₁.₂₂N₀.₅₂ on GaSb", "family": "amorphous insulators on silicon, germanium and other cubic channels", "design": {"channel": "GaSb", "host": "Sn", "guest": null, "share": 0.4, "nitrogen": 0.3}, "method": "Our DFT code. PAW at 500 eV. The learned potential PET-MAD quenches ten periodic stacks of the insulator and the channel, which r²SCAN relaxes for up to about eight steps. They line up the two sides' potentials in r²SCAN. The insulator's edges are medians over six cells of the glass alone, which PET-MAD quenches and r²SCAN relaxes, from PBE0 with 1/ε∞ of exact exchange in a snapshot of their vibrations. The channel's are HSE06's, with spin–orbit shifts. VASP gives ε∞, the channel's lattice and those shifts.", "check_against_measurements": {"summary": "This method failed its check, against internal photoemission from one group on 12 channels and photoemission from seven groups on silicon. Between channels, a change in the insulator's conduction edge over the channel's valence edge was 0.68 eV off (root mean square), where 0.5 was allowed and predicting no change gives 0.70. A change of insulator was 0.69 eV off for electrons, against 0.64, and 0.87 for holes, against 0.92. Without silica, both were about twice as far off as predicting no change. Against internal photoemission, the conduction edges of insulators other than silica lay 0.5 eV too low on silicon, on average, and 0.5 eV too high on germanium. Barriers for holes were 0.7 eV too high on average, and Al₂O₃'s and HfO₂'s on silicon 0.9 to 2.3 eV too high. Nine of the alloy channels weren't compared, SiGe among them. The channel's gap, which the barrier for electrons subtracts, is unchecked, as are the density, the permittivity and the bonds.", "properties": {}}, "no_result": "Only 2 of the 6 cells of the glass could be calculated.", "run_times": ["r²SCAN and HSE06 on the channel's crystal in our DFT code (8 atoms): 64 s on 16 vCPUs (AMD EPYC).", "melt, quench and vibrations of the glass with PET-MAD, 6 runs (115 atoms): 2,406 to 3,350 s each on 4 vCPUs (AMD EPYC).", "r²SCAN relaxation of the glass in our DFT code, 6 runs (115 atoms): 223 to 1,378 s each on 16 vCPUs (AMD EPYC, Intel Xeon).", "levels of the glass in our DFT code, once with HSE06 and twice with dielectric-dependent PBE0, 2 runs (115 atoms): 633 to 771 s each on 16 vCPUs (Intel Xeon).", "melt and quench of the insulator on the channel with PET-MAD, 10 runs (271 atoms): 486 to 974 s each on 16 vCPUs (AMD EPYC, Intel Xeon).", "r²SCAN relaxation of the stack in our DFT code, 2 runs (271 atoms): 584 to 674 s each on 16 vCPUs (Intel Xeon)."]}